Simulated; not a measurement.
{"formula": "CaGeSi", "space_group": "P2/m", "property": "band gap", "method": {"name": "HSE06, without phonons or spin–orbit coupling", "program": "dft", "known_error": "In our tests HSE06 closed several narrow gaps, of up to 0.3 eV, and an optical one of 0.75 eV. A zero can also be false where the real crystal has a lower symmetry."}, "caution": "The crystal's structure or ground state is in some doubt; see the notes after the results.", "values": {"band_gap_eV": 0.0}, "structure": {"cell": {"a": 5.721, "b": 3.903, "c": 6.756, "beta": 113.14}, "sites": [["Ca", "1a", 0, 0, 0], ["Ca", "1f", 0, 0.5, 0.5], ["Ge", "2m", 0.3999, 0, 0.7954], ["Si", "2n", 0.4048, 0.5, 0.306]], "relaxed_in": "r²SCAN", "starting_structure": "a calculated one from the Alexandria database"}, "ground_state": {"method": "r²SCAN", "program": "dft", "energy_above_hull_meV_per_atom": 16, "band_gap_eV": 0.0, "magnetic_order": "none"}, "notes_on_the_results": {"notes": ["The valence and conduction bands overlap, by at least 0.48 eV.", "The remaining notes are on the crystal's structure and ground state.", "Another structure of this formula, one from OQMD in space group R-3m, lies 7 meV per atom below the crystal."]}, "run_times": {"this_property": ["HSE06 single point with band energies (6 atoms, 120 k-points, bands at 9 k-points): 19 s on 16 vCPUs (Intel Xeon)."]}}